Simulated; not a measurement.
{"formula": "SrY2PdO5", "space_group": "P4/mbm", "property": "effective masses", "method": {"name": "r²SCAN without spin–orbit coupling or phonons, as the bare bands' conductivity masses, averaged over each edge's carriers at 300 K", "program": "The DFT code and BoltzTraP2 26.3.1"}, "notes": ["A carrier's mass is the harmonic mean over directions.", "The distance to the next band is the least at one k-point, among the states within 0.1 eV of the edge.", "Coordinates of k are in the reciprocal axes of the conventional cell.", "The remaining notes are on the crystal's structure and ground state.", "In our tests on compounds of Rh, Ir, Pd, Pt or Au with oxygen or a halogen, the gap in r²SCAN was typically 30 to 50% narrower than HSE06's, which may itself be too wide."], "caution": "Some of these results are doubtful; see the notes after them.", "values": {"electron_mass_mₑ": 4.4, "electron_masses_by_direction_mₑ": {"in the ab plane": 5.3, "along c": 3.2}, "electron_density_of_states_mass_mₑ": 10, "effective_density_of_conduction_states_at_300_K_per_cm3": 8.4e+20, "conduction_bottom_at": "near k = (0.28, 0.28, 0.5)", "distance_to_the_next_conduction_band_eV": 0.0, "hole_mass_mₑ": 2.6, "hole_masses_by_direction_mₑ": {"in the ab plane": 2.7, "along c": 2.5}, "hole_density_of_states_mass_mₑ": 3.0, "effective_density_of_valence_states_at_300_K_per_cm3": 1.3e+20, "valence_top_at": "Z", "distance_to_the_next_valence_band_eV": 0.0}, "structure": {"cell": {"a": 6.458, "c": 5.795}, "sites": [["Sr", "2a", 0, 0, 0], ["Y", "4h", 0.173, 0.673, 0.5], ["Pd", "2d", 0, 0.5, 0], ["O", "2b", 0, 0, 0.5], ["O", "8k", 0.3556, 0.8556, 0.2542]], "relaxed_in": "r²SCAN", "starting_structure": "a calculated one from the Alexandria database"}, "ground_state": {"method": "r²SCAN", "program": "dft", "energy_above_hull_meV_per_atom": 56, "magnetic_order": "none"}, "notes_on_the_results": {"on_the_method": {"known_error": "We have no test on bands as narrow as its electrons', whose masses depend strongly on the functional, and whose real carriers often hop as small polarons."}}, "run_times": {"this_property": ["r²SCAN single point with band energies (18 atoms, 36 k-points, bands at 36 k-points): 18 s on 4 vCPUs (AMD EPYC).", "r²SCAN single point with band energies, 4 runs (18 atoms, 36 k-points): from 15 s (bands at 320 k-points) to 38 s (bands at 253 k-points) on 16 vCPUs (AMD EPYC), summing to 92 s.", "BoltzTraP2, band interpolation and Boltzmann transport (18 atoms, 8 bands, 454 irreducible k-points): 6 s on 4 vCPUs (Intel Xeon).", "Together these used 26 vCPU-minutes."]}}